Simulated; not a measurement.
{"title": "BH* → B* + H*, bridging neighbouring atoms of two dimers in one row (Ge and Ge) on Ge(001)-2×1", "sort": "decomposition of an adsorbed fragment", "process": "epitaxy on Ge from the vapour, or its doping, pretreatment or contamination", "equation": "BH* → B* + H*", "surface": "Ge(001)-2×1: rows of dimers, eight to a cell. It is clean but for the reacting site. The site is neighbouring atoms of two dimers in one row (Ge and Ge), which the group bridges. In the equation, * marks a group on the surface.", "series": [{"series": "decomposition of an adsorbed fragment, as the reaction changes (crystal: Ge; face: (001)-2×1; cover of the other sites: none; bridging neighbouring atoms of two dimers in one row (Ge and Ge))", "what_changes": "the reaction", "here": "BH* → B* + H*"}, {"series": "decomposition of an adsorbed fragment, as the crystal changes (reaction: BH* → B* + H*; face: (001)-2×1; cover of the other sites: none; site: neighbouring atoms of two dimers in one row, bridged)", "what_changes": "the crystal", "here": "Ge, bridging neighbouring atoms of two dimers in one row (Ge and Ge)"}, {"series": "decomposition of an adsorbed fragment, as the site changes (reaction: BH* → B* + H*; crystal: Ge; face: (001)-2×1; cover of the other sites: none)", "what_changes": "the site", "here": "bridging neighbouring atoms of two dimers in one row (Ge and Ge)"}], "method": {"slab": "The slab has 7 atomic layers, and was built at the bulk's r²SCAN+rVV10 lattice constants. Its lowest two layers are held, as is the underside's ending of H. The top's reconstruction and cover were chosen, and weren't tested against others. For this record DFT relaxed all but the 64 held atoms of the slab's 146 (BGe₁₁₂H₃₃), in a periodic cell of 16.00 by 16.00 Å at 90° (2.56 nm²) that is 25 Å high.", "dft": "Plane-wave PAW DFT in our DFT code, with a cutoff of 510 eV (around which the plane waves fade out), the single k-point (0.25, 0.25), Gaussian smearing of 0.02 eV and a dipole correction. Structures were converged on r²SCAN+rVV10's own forces, to 0.03 eV/Å unless a doubt says otherwise, by our optimiser, in which a learned potential only chooses the next point. Each energy is then a single point with a search for lower electronic states, magnetic ones included. The values in HSE06-D3(BJ), rev-vdW-DF2 and RPBE are such single points on r²SCAN+rVV10's structures, and not those methods' own minima or saddles. RPBE has no dispersion term, so can put a state that dispersion binds, as it does a large adsorbed molecule, far too high.", "search": "Paths were searched with the potential PET-MAD (PET-MAD-S 1.6, learned from r²SCAN without spin), with D3(BJ) added. From 2 choices of reacting atoms it relaxed 111 poses with the bonds half made, tried to climb from 8 of them to saddles, and drove the bonds from 26 other starts, and found 3 paths, repeats included. 3 of the lowest paths were then tried in DFT. The record gives one that runs downhill from the gas if there is one, and otherwise the lowest, preferring those without side reactions. Each saddle has a negative curvature in DFT, and was followed down on both sides. A lower path, or another reaction altogether, may exist.", "zero_point_terms": "They are harmonic, from the vibrations of 8 atoms at and around the reacting bonds, with all the others held. Each is for r²SCAN+rVV10's own states, and needn't suit a method whose value is between others.", "warnings": "The optimiser's points go through the program's interface for dynamics, which can warn of a trajectory's energy whenever the search jumps to an unrelated structure. A real change of electronic state at a given structure shows against its single point, and is then listed as a doubt."}, "known_errors": ["This sort of step missed our check against measurements. Against a barrier that we estimated from the measured lifetime of SiH₃ on Si(001) and an assumed prefactor, with zero-point terms added and the lowest of our mechanisms, r²SCAN+rVV10 was 0.34 eV too low (36% of its size). On the same structures the error was 0.34 eV (37%) in HSE06-D3(BJ), 0.53 eV (56%) in rev-vdW-DF2, 0.40 eV (43%) in RPBE.", "In 94 random steps of this kind, a second search with two to four times the tries found a path more than 0.1 eV lower, or one with no barrier, in 6, where barriers averaged 1.0 eV. Six slower ones hadn't ended, and neither search can find a mechanism that wasn't among its routes.", "On our structures, mostly of non-metals, VASP's single points repeated 133 of r²SCAN+rVV10's barriers to 0.008 eV on average (1% of their mean size), and 159 reaction energies to 0.012 eV (1%). A finer k-mesh moved such values by under 0.01 eV on average (under 1%), and by 0.17 eV at most.", "Energies are electronic ones, extrapolated to no smearing, with no zero-point, thermal or entropy terms and no spin–orbit coupling. They hold for this slab and coverage, and the slab's size wasn't varied for this case."], "doubts": ["Some of these results are doubtful; see the notes after them."], "reacting_bonds": {"site_and_mechanism": "the group's H moves to a surface Ge atom that is bonded to its site", "bonds_to_form": ["H146–Ge16"], "bonds_to_break": ["B145–H146"]}, "outcome": "One saddle was found on the path.", "values": [{"quantity": "barrier", "definition": "The energy of the saddle less that of the surface before the step. The path itself starts 0.80 eV above the latter, and no barrier between those two was calculated.", "eV": {"r²SCAN+rVV10": 1.97, "HSE06-D3(BJ)": 2.07, "rev-vdW-DF2": 1.86, "RPBE": 1.89}, "agreement": "The slab's 3 methods with dispersion span 0.21 eV, or 11% of r²SCAN+rVV10's value.", "zero_point_term_to_add_eV": {"r²SCAN+rVV10": -0.11}}, {"quantity": "reverse barrier", "definition": "The energy of the saddle less that of the path's end.", "eV": {"r²SCAN+rVV10": 1.16, "HSE06-D3(BJ)": 1.14, "rev-vdW-DF2": 0.94, "RPBE": 0.98}, "agreement": "The slab's 3 methods with dispersion span 0.22 eV, or 19% of r²SCAN+rVV10's value.", "zero_point_term_to_add_eV": {"r²SCAN+rVV10": -0.06}}, {"quantity": "reaction energy", "definition": "The energy of the path's end less that of the surface before the step. It's negative where the step releases energy. The product is the minimum in which this path ends, and may not be the lowest.", "eV": {"r²SCAN+rVV10": 0.8, "HSE06-D3(BJ)": 0.93, "rev-vdW-DF2": 0.92, "RPBE": 0.91}, "agreement": "The slab's 3 methods with dispersion agree on the sign, and span 0.13 eV, or 16% of r²SCAN+rVV10's value. RPBE, without dispersion, has the same sign as r²SCAN+rVV10.", "zero_point_term_to_add_eV": {"r²SCAN+rVV10": -0.05}}, {"quantity": "reaction energy to the lowest product found", "definition": "The same equation's energy, to the lowest product of a separate search over sites and conformers, which a learned potential proposed and DFT relaxed. No path to that product was calculated. This case's series take this value. Its route or site, before it relaxed: the group's H moves to a surface Ge atom that is bonded to its site. In it Ge12 is bonded to H146, Ge28, Ge24 and Ge11; B145 is bonded to Ge15, Ge11 and Ge27; H146 is bonded to Ge12.", "eV": {"r²SCAN+rVV10": 0.68, "HSE06-D3(BJ)": 0.8, "rev-vdW-DF2": 0.82, "RPBE": 0.8}, "agreement": "The slab's 3 methods with dispersion agree on the sign, and span 0.14 eV, or 21% of r²SCAN+rVV10's value. RPBE, without dispersion, has the same sign as r²SCAN+rVV10."}], "rate_constants": {"about": "log₁₀ of rates in s⁻¹ over one saddle at one site, by harmonic transition-state theory. Each takes its method's energies, and r²SCAN+rVV10's quantum vibrations of the atoms that the zero-point terms cover, with those under 50 cm⁻¹ raised to that. The spread is that of the methods with dispersion. It isn't the whole error, since tunnelling, other paths, anharmonic motion and the other atoms' entropy are left out. None is given where a barrier is too low for the theory, or from a molecule that the method binds by under 3kT. They haven't been checked against measurements, and aren't rates of growth or etching.", "tables": [{"of": "From the surface before the step over the saddle.", "rates": [{"celsius": 300, "log10_per_second": {"r²SCAN+rVV10": -3.2, "HSE06-D3(BJ)": -4.1, "rev-vdW-DF2": -2.3, "RPBE": -2.5}, "spread_in_decades": 1.8}, {"celsius": 400, "log10_per_second": {"r²SCAN+rVV10": -0.7, "HSE06-D3(BJ)": -1.5, "rev-vdW-DF2": 0.1, "RPBE": -0.2}, "spread_in_decades": 1.6}, {"celsius": 500, "log10_per_second": {"r²SCAN+rVV10": 1.1, "HSE06-D3(BJ)": 0.5, "rev-vdW-DF2": 1.8, "RPBE": 1.6}, "spread_in_decades": 1.3}]}, {"of": "Backwards from the path's end over the saddle.", "rates": [{"celsius": 300, "log10_per_second": {"r²SCAN+rVV10": 3.4, "HSE06-D3(BJ)": 3.7, "rev-vdW-DF2": 5.4, "RPBE": 5.1}, "spread_in_decades": 2.0}, {"celsius": 400, "log10_per_second": {"r²SCAN+rVV10": 4.9, "HSE06-D3(BJ)": 5.1, "rev-vdW-DF2": 6.6, "RPBE": 6.3}, "spread_in_decades": 1.7}, {"celsius": 500, "log10_per_second": {"r²SCAN+rVV10": 6.0, "HSE06-D3(BJ)": 6.2, "rev-vdW-DF2": 7.5, "RPBE": 7.2}, "spread_in_decades": 1.5}]}]}, "states": {"about": "All of these are r²SCAN+rVV10's, unless a key names another method. An atom's number is its place in the cell, and a bonded neighbour is any atom within about 1.3 times the sum of the covalent radii, which at a saddle can be a mere contact. Energies count from the surface before the step, with any arriving gas far away. An imaginary wavenumber is from DFT's curvature along a direction that the optimiser's model gave, so its size is a lower limit. Stiff vibrations are the harmonic ones above 1300 cm⁻¹, of the atoms around the reacting bonds alone. Bader's charges are left out where their basins were doubtful, and on a slab with covalent bonds between like atoms, where their signs can mislead. Löwdin's are on another scale, and are too positive by the electrons that their orbitals miss, as their mean shows. A slab's gap and edges are those of the whole thin slab at its k-points, surface states and underside included, so they aren't the material's own. Those points omit Γ, so they can overstate even the slab's gap, and serve only to compare states. The dipole is the whole cell's, and is positive where its positive end is on top.", "in_order": [{"state": "the surface before the step", "is": "a minimum", "energy_eV": 0.0, "lengths_Å": {"H146–Ge16": 4.9, "B145–H146": 1.2}, "stiff_vibrations_per_cm": [2588], "bonded_neighbours_Å": {"Ge16": "Ge28 2.43, Ge32 2.43, Ge15 2.47", "B145": "H146 1.20, Ge11 2.04, Ge15 2.11, Ge27 2.14", "H146": "B145 1.20"}, "loewdin_charges_e": {"Ge16": 0.2, "B145": -0.48, "H146": 0.09, "mean of all atoms": 0.03}, "gap_eV": {"r²SCAN+rVV10": 0.67, "HSE06-D3(BJ)": 1.0}, "band_edges_from_the_vacuum_eV": {"r²SCAN+rVV10": {"highest_filled": -5.09, "lowest_empty": -4.42}, "HSE06-D3(BJ)": {"highest_filled": -5.17, "lowest_empty": -4.17}}, "dipole_e_Å": -0.17}, {"state": "the path's start", "is": "a minimum", "energy_eV": 0.8, "lengths_Å": {"H146–Ge16": 2.87, "B145–H146": 1.2}, "other_bonds_since_the_reactants": "Ge11–Ge28 and Ge16–B145 formed, and Ge11–Ge23, Ge15–Ge16 and Ge27–B145 parted"}, {"state": "the saddle", "is": "a saddle", "energy_eV": 1.97, "lengths_Å": {"H146–Ge16": 1.63, "B145–H146": 1.85}, "angles_deg": {"B145–H146–Ge16": 83}, "imaginary_wavenumber_per_cm": 751, "stiff_vibrations_per_cm": [1680], "bonded_neighbours_Å": {"Ge16": "H146 1.63, B145 2.30, Ge28 2.45, Ge32 2.56, Ge15 2.73", "B145": "Ge15 1.98, Ge11 2.18, Ge16 2.30", "H146": "Ge16 1.63"}, "loewdin_charges_e": {"Ge16": 0.19, "B145": -0.3, "H146": 0.04, "mean of all atoms": 0.03}, "gap_eV": {"r²SCAN+rVV10": 0.59, "HSE06-D3(BJ)": 0.9}, "dipole_e_Å": -0.14, "other_bonds_since_the_reactants": "Ge27–B145 parted"}, {"state": "the path's end", "is": "a minimum", "energy_eV": 0.8, "lengths_Å": {"H146–Ge16": 1.54, "B145–H146": 4.02}, "stiff_vibrations_per_cm": [2049], "bonded_neighbours_Å": {"Ge16": "H146 1.54, Ge28 2.45, Ge32 2.46, Ge15 2.53", "B145": "Ge11 1.99, Ge15 2.02, Ge27 2.18", "H146": "Ge16 1.54"}, "loewdin_charges_e": {"Ge16": 0.12, "B145": -0.26, "H146": -0.01, "mean of all atoms": 0.03}, "gap_eV": {"r²SCAN+rVV10": 0.64, "HSE06-D3(BJ)": 0.98}, "dipole_e_Å": -0.2}]}, "structures": {"about": "Positions in Å of the reacting groups and the atoms that hold them, with the vacuum along +z. The slab is periodic in its plane, so two bonded atoms may be printed a cell apart. The minima and saddles are r²SCAN+rVV10's.", "the path's start": "Ge11 9.97 9.32 15.74; Ge15 8.51 12.06 15.00; Ge16 11.58 12.03 15.24; Ge27 8.03 9.86 14.11; Ge28 12.06 10.00 13.98; Ge32 11.98 14.14 14.08; B145 9.98 11.37 16.30; H146 9.72 11.74 17.41", "the saddle": "Ge11 9.36 8.58 15.34; Ge15 8.40 12.04 15.17; Ge16 11.10 11.68 15.23; Ge27 8.13 10.07 13.74; Ge28 11.96 9.74 14.00; Ge32 11.83 13.91 14.21; B145 9.30 10.60 16.17; H146 10.90 11.28 16.80", "the path's end": "Ge11 8.91 8.17 15.41; Ge15 8.74 11.90 15.33; Ge16 11.27 11.88 15.27; Ge27 8.19 10.02 13.71; Ge28 11.93 9.83 14.10; Ge32 11.90 13.95 14.10; B145 8.30 10.01 15.89; H146 11.73 11.92 16.73"}, "notes_on_the_results": {"doubts": ["As relaxed, the path's start differs from the surface as it was built and described: it has gained 1 Ge–B bond and has lost 1 Ge–Ge bond.", "As relaxed, the surface differs from the surface as it was built and described: it has gained 1 Ge–B bond.", "The path's start lies 0.80 eV above the surface before the step. No path up to it was converged, so a higher saddle may lie there.", "By the path's start, Ge11–Ge23, Ge15–Ge16 and Ge27–B145 parted too. The equation doesn't show that, and the energies include it."]}, "run_times": ["relaxations with the learned potential PET-MAD and D3(BJ) (146 atoms): 40 s on 8 vCPUs (AMD EPYC).", "r²SCAN+rVV10 relaxation in our DFT code, with the learned potential PET-MAD choosing the steps, 6 runs (146 to 148 atoms): 152 to 598 s each on 16 vCPUs (AMD EPYC, Intel Xeon).", "r²SCAN+rVV10 single point in our DFT code, with a search for lower electronic states, 8 runs (146 atoms): 285 to 1,288 s each on 16 vCPUs (AMD EPYC, Intel Xeon).", "search for the step's paths with the learned potential PET-MAD and D3(BJ) (146 atoms): 4,543 s on 16 vCPUs (AMD EPYC).", "r²SCAN+rVV10 search for saddles and their ends in our DFT code, with the learned potential PET-MAD choosing the steps (146 atoms): 2,370 s on 16 vCPUs (AMD EPYC).", "rev-vdW-DF2 single point in our DFT code, with a search for lower electronic states, 2 runs (146 atoms): 178 to 487 s each on 16 vCPUs (AMD EPYC, Intel Xeon).", "RPBE single point in our DFT code, with a search for lower electronic states, 2 runs (146 atoms): 174 to 228 s each on 16 vCPUs (AMD EPYC, Intel Xeon 6975P-C).", "HSE06-D3(BJ) single point in our DFT code, with a search for lower electronic states, 2 runs (146 atoms): 39 s each on one H100.", "rev-vdW-DF2 single points on 2 structures in our DFT code, with a search for lower electronic states (146 atoms): 489 s on 16 vCPUs (AMD EPYC).", "RPBE single points on 2 structures in our DFT code, with a search for lower electronic states (146 atoms): 394 s on 16 vCPUs (AMD EPYC).", "HSE06-D3(BJ) single points on 2 structures in our DFT code, with a search for lower electronic states (146 atoms): 73 s on one H100.", "r²SCAN+rVV10 force constants by finite differences in our DFT code, 3 runs (146 atoms): 1,266 to 2,732 s each on 16 vCPUs (AMD EPYC, Intel Xeon).", "search for the lowest product with the learned potential PET-MAD and D3(BJ) (146 atoms): 387 s on 16 vCPUs (Intel Xeon)."]}